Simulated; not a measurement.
{"property": "capture of carriers at a defect's level", "host": "polar orthorhombic HfO₂", "formula": "HfO2", "space_group": "Pca2_1", "defect": "an interstitial H", "symbol": "H_i", "level": "(0/-1)", "series": ["Capture at the levels of H_i in polar orthorhombic HfO₂", "Capture at the (0/-1) level of H_i in polar orthorhombic HfO₂, alone and with a neighbouring defect", "Capture at the (0/-1) level of interstitials in polar orthorhombic HfO₂", "Capture at the (0/-1) level of interstitial H, in several hosts"], "method": "Every value is calculated by DFT, and not measured, in our plane-wave PAW DFT code. Each is under its method's name: the screened hybrid HSE06; DD-r²SCAN, which is r²SCAN with a share of 1/ε∞ = 0.212 of unscreened exact exchange; the middle-range hybrid HISS; or plain r²SCAN, whose gap is too narrow. The cell has 144 sites, on r²SCAN's lattice, with one mean-value k-point and smooth cutoffs centred on 510 eV (HSE06 and HISS) and 540 eV (DD-r²SCAN and r²SCAN). Each charge's start came from a search of many sites, shapes and spins in r²SCAN and HSE06, on an earlier build. HSE06 relaxed those starts. To find two states that a downhill path joins, one charge's structure is then given the other charge and relaxed. Each method relaxed both states at those spins, and followed each along the line through the minima, with closed shells kept unpolarised. Lower electronic states were searched for at both minima's structures, and not at the other points. The points take a looser SCF tolerance than the default, which moved a test's energy by under 0.2 meV. Where the carrier leaves its orbital on the defect, the difference of the two curves is extended as a straight line. Levels have Kumagai and Oba's correction (Phys. Rev. B 89, 195205), and count from that method's own band edges. The ions beyond the cell are added, as a second vibration that a point charge displaces, to the relaxation energies, Huang–Rhys factors, light, barriers and cross-sections. Cross-sections follow Alkauskas, Yan and Van de Walle (Phys. Rev. B 90, 075202), on each method's anharmonic curves. All take HSE06's electron–phonon coupling with the bands within 26 meV of the edge, uncorrected for the cell's charge, and a point charge's Sommerfeld factor at HSE06's harmonic mean mass. That analysis is by our own code. There is no spin–orbit coupling, dispersion term, vibrational entropy or narrowing of the gap by vibrations.", "lab_check": {"result": "This kind missed most of the marks that were set before it was compared with measurements. Only its levels passed. The figures are HSE06's, mostly for Si, Ge and GaN, and no gate oxide or silicon nitride was checked.", "levels": "Passed in HSE06 and DD-r²SCAN, and missed in the other two. 55 of 57 were found, and missed by 0.13 eV on average (10% of the gap), and by up to 0.67. DD-r²SCAN's missed by 0.13, HISS's by 0.18 and r²SCAN's by 0.28. Differences within a host missed by 0.14 eV, which is 90% of their mean size, though those over 0.2 eV had the right sign in 93% of pairs. The only three in oxides (Ga₂O₃ and ZnO) were all about 0.4 eV too shallow (34 to 71% of their depth). HSE06's gaps of GaN and AlN are 8% too narrow, and the other hybrids' 5 to 16% too wide. Oxides' gaps may be further off.", "relaxation_energies": "Missed. 20 were too large by 0.17 eV on average (53% of the measured mean), as an offset and not a factor, and the other hybrids' were larger still. In GaN about 0.07 eV of that comes from how the measured ones are defined. Changes within a host were good to 28%, and those over 0.1 eV had the right sign in 96% of pairs. Ten phonon energies were 37% too low, largely as they leave out the ions beyond the cell.", "light": "Missed. All 16 energies were too low, by 0.45 eV on average (17%; DD-r²SCAN's missed by 12% and HISS's by 11%) and by up to 1.3 in ZnO, though changes over 0.2 eV within a host all had the right sign. Ten widths in GaN were within 11% on average, but their order was unreliable.", "cross_sections": "Missed badly. 30 of 44 got a value. The 16 that release under three times their relaxation energy were off by a median factor of 10, and by up to 10⁵. The other 14 were off by a median factor of about 6,000, and by up to 10¹⁰ or more, nearly all too low, as were all 7 at attractive centres.", "barriers": "Missed. The cross-sections' own had a value for only 11, which missed by 0.02 eV on average, or as much as their size. Of the 16 classical barriers on the curves, 8 were under 0.1 eV, and the rest were 0.12 to 2.3 eV. So a high barrier or a small cross-section here doesn't show that the real capture is slow."}, "known_error": "A random sample, of 69 levels of 25 defects, was repeated in HSE06 in a cell about twice as large, at one k-point. In gaps over 2 eV the levels moved by 0.3% of the gap on average, the relaxation energies by 1.5% of their mean and the barriers by 5% of theirs. In narrower gaps those were 1.3%, 7% and 27%, the last mostly in a few cases. Cross-sections typically moved under twofold, but at worst by over 10⁵ (in Ge). By the later, fuller set of those repeats, about one in nine distances between the minima, and one in seven Huang–Rhys factors, moved by 10% or more. Searching 26 crossings in all coordinates changed their barriers by about 20% of their mean, and lowered 5 by over 0.1 eV. In a small cell, VASP's HSE06 repeated 172 sums of the two relaxation energies to 0.3% of their mean in the wider gaps, and to 0.5% in the narrower. In one more it ended in another electronic state, and was 55% higher. A barrier that rests on an extended curve is rough. Searching 61 defects again, with three times the random moves, found a lower state at 7 of their 183 stable charges (4%).", "definitions": "Q is the mass-weighted distance along the straight line from the higher charge's minimum (x = 0) to the lower's (x = 1). A charge's relaxation energy is its energy at the other's structure above its own minimum. Its phonon energy is from the cell's curvature along Q about that minimum, and its Huang–Rhys factor counts the phonons in its relaxation. A barrier on the curves is the least classical energy at which the two states meet, with the carrier at its band's edge. Tunnelling or a crossing off the line can make a real activation energy far lower, and a repulsive centre's field adds to it. Marcus's is (released − λ)²/4λ, for the mean relaxation energy λ, where the two are within twofold. A capture is inverted if it releases more than the final charge's relaxation energy. Light's energies are vertical ones, between the level and that band's edge. They're given where they lie in the gap and both charges keep the carrier on the defect, and don't show that it glows. A width is at half height, for a Gaussian. It takes one vibration along the line for all those in the cell, and so is narrower than they would give wherever soft and stiff ones both take part. A cross-section is for direct capture by many phonons alone, into one final structure, and is the coefficient over √(3kT/m), with the density-of-states mass. It leaves out capture through excited or hydrogen-like states, other vibrations, Auger capture and light, so a real one can be far larger. The carrier is taken to be in its band, though many oxides trap holes by themselves. A host's atom between the sites, with an empty site beside it, has sometimes just swung aside by about 1 Å, with its bonds whole. A small v is a vacancy.", "notes_with_values_in_HSE06_unless_they_name_another_method": ["Some of these results are doubtful; see the notes after them."], "band_gap_eV": {"HSE06": 6.09, "DD-r²SCAN": 6.88, "HISS": 6.97, "r²SCAN": 4.94}, "level_above_valence_band_eV": {"HSE06": 2.58, "DD-r²SCAN": 3.02, "HISS": 3.15, "r²SCAN": 1.87}, "distance_between_the_minima_u½Å": {"HSE06": 4.61, "DD-r²SCAN": 4.57, "HISS": 4.52, "r²SCAN": 4.62}, "longest_move_of_an_atom_Å": {"HSE06": 0.47, "DD-r²SCAN": 0.45, "HISS": 0.45, "r²SCAN": 0.46}, "part_of_each_relaxation_energy_from_ions_beyond_the_cell_eV": 0.29, "states": [{"charge": 0, "net_spin_μB": 1, "structure_in_HSE06": "One H lies between the sites, with 1 O at 1.44 Å.", "relaxation_energy_eV": {"HSE06": 1.83, "DD-r²SCAN": 1.93, "HISS": 2.03, "r²SCAN": 1.64}, "phonon_energy_meV": {"HSE06": 24, "DD-r²SCAN": 26, "HISS": 27, "r²SCAN": 24}, "Huang_Rhys_factor": {"HSE06": 68.0, "DD-r²SCAN": 66.0, "HISS": 68.0, "r²SCAN": 61.0}}, {"charge": -1, "net_spin_μB": 0, "structure_in_HSE06": "One H lies between the sites, with 2 Hf at 1.95 to 2.01 Å and 4 O at 2.11 to 2.30 Å. Of the host's other atoms, these have drawn together: Hf–O from 3.25 to 2.54 Å.", "relaxation_energy_eV": {"HSE06": 2.49, "DD-r²SCAN": 2.46, "HISS": 2.59, "r²SCAN": 2.27}, "phonon_energy_meV": {"HSE06": 31, "DD-r²SCAN": 31, "HISS": 32, "r²SCAN": 30}, "Huang_Rhys_factor": {"HSE06": 75.0, "DD-r²SCAN": 74.0, "HISS": 76.0, "r²SCAN": 70.0}}], "electron_capture": {"reaction": "H_i(0) + e⁻ → H_i(-1)", "centre": "neutral", "energy_released_eV": {"HSE06": 3.5, "DD-r²SCAN": 3.85, "HISS": 3.82, "r²SCAN": 3.07}, "barrier_rests_on_an_extended_curve_in": "HSE06, DD-r²SCAN and r²SCAN", "barrier_on_the_curves_eV": {"HSE06": 0.08, "r²SCAN": 0.07}, "Marcus's_barrier_eV": {"HSE06": 0.21, "DD-r²SCAN": 0.31, "HISS": 0.25, "r²SCAN": 0.16}, "emitted_light_eV": {"HSE06": 1.01, "DD-r²SCAN": 1.39, "HISS": 1.23, "r²SCAN": 0.8}, "its_width_at_0_K_eV": {"HSE06": 0.69, "DD-r²SCAN": 0.68, "HISS": 0.71, "r²SCAN": 0.64}, "absorbed_light_that_frees_the_carrier_eV": {"HSE06": 5.33, "DD-r²SCAN": 5.78, "HISS": 5.85, "r²SCAN": 4.71}, "direct_multiphonon_cross_section_at_300_K_cm²": {"HSE06": 3.1e-16, "DD-r²SCAN": 7.9e-18, "HISS": 4.7e-17, "r²SCAN": 5.6e-16}, "its_range_among_the_hybrids_in_decades": 1.6, "in_HSE06": {"coupling_eV_per_u½Å": 0.0094, "coupling_taken_at": "H_i(-1)", "Sommerfeld_factor_at_300_K": 1.0, "coefficient_at_300_K_cm³_per_s": 2.7e-09, "cross_section_cm²": {"150 K": 1.2e-16, "450 K": 4.8e-16}, "its_activation_energy_near_300_K_eV": 0.03}}, "hole_capture": {"reaction": "H_i(-1) + h⁺ → H_i(0)", "centre": "attractive", "energy_released_eV": {"HSE06": 2.58, "DD-r²SCAN": 3.02, "HISS": 3.15, "r²SCAN": 1.87}, "barrier_rests_on_an_extended_curve_in": "DD-r²SCAN, HISS and r²SCAN", "barrier_on_the_curves_eV": {"r²SCAN": 0.01}, "Marcus's_barrier_eV": {"HSE06": 0.02, "DD-r²SCAN": 0.08, "HISS": 0.08, "r²SCAN": 0.0}, "emitted_light_eV": {"HSE06": 0.75, "DD-r²SCAN": 1.1, "HISS": 1.12, "r²SCAN": 0.22}, "its_width_at_0_K_eV": {"HSE06": 0.53, "DD-r²SCAN": 0.55, "HISS": 0.57}, "absorbed_light_that_frees_the_carrier_eV": {"HSE06": 5.08, "DD-r²SCAN": 5.49, "HISS": 5.74, "r²SCAN": 4.14}, "doubts_on_the_cross_section": "An attractive centre often captures much faster through its hydrogen-like states. A value over 1.2e-14 cm² passes what s-wave scattering allows at 300 K, so it only shows that the capture is very fast.", "direct_multiphonon_cross_section_at_300_K_cm²": {"HSE06": 7.2e-15, "DD-r²SCAN": 2.3e-16, "HISS": 2.8e-16, "r²SCAN": 1.9e-13}, "its_range_among_the_hybrids_in_decades": 1.5, "in_HSE06": {"coupling_eV_per_u½Å": 0.018, "coupling_taken_at": "H_i(0)", "Sommerfeld_factor_at_300_K": 10.0, "coefficient_at_300_K_cm³_per_s": 4.5e-08, "cross_section_cm²": {"150 K": 6.6e-15, "450 K": 9.4e-15}, "its_activation_energy_near_300_K_eV": 0.01}}, "agreement_between_methods": {"the_level_lies": {"in the gap's lower half": "HSE06, DD-r²SCAN, HISS and r²SCAN"}, "the_lower_barrier_on_the_curves_is": {"the electron's": "HSE06, DD-r²SCAN and HISS", "the hole's": "r²SCAN"}, "the_electron's_capture_is": {"inverted": "HSE06, DD-r²SCAN, HISS and r²SCAN"}, "the_hole's_capture_is": {"inverted": "HSE06, DD-r²SCAN, HISS and r²SCAN"}, "range_of_λ_among_the_hybrids_as_percent_of_its_mean": 7}, "atoms_in_HSE06": {"orbital_that_takes_the_carrier": "By Löwdin's projections at x = 0.5 and one k-point, which can make like atoms differ, it has 31% on H1 (mostly s), 22% on O1 (mostly p), 12% on Hf1 (mostly d), 6% on O2 (mostly p) and 6% on Hf2 (mostly d), and 1% on the half of the atoms that is furthest from the defect.", "bonds_and_near_distances_that_change_most_Å_from_0_to_-1": ["O1–H1 1.444 → 2.108", "Hf5–O1 3.133 → 2.535", "O1–Hf1 3.48 → 3.89", "Hf2–H1 2.288 → 2.009", "Hf1–H1 2.185 → 1.950", "Hf2–O8 2.236 → 2.410", "Hf4–H1 2.651 → 2.510"], "columns": "atom | place at x = 0, in Å from the defect's middle | move to x = 1, in Å | moments at x = 0 and 1, in μB | Bader charges likewise", "nearest_atoms": ["H1 | 0.00 0.00 0.00 | -0.13 0.16 0.20 | 0.25 0.00 | -0.05 -0.54", "O1 | -0.49 -0.81 -1.09 | -0.21 -0.25 -0.34 | 0.25 0.00 | -1.27 -1.39", "Hf1 | 0.05 0.29 2.17 | -0.01 0.01 -0.03 | 0.16 0.00 | 2.71 2.70", "O2 | -1.06 1.76 0.99 | -0.04 0.10 0.04 | 0.06 0.00 | -1.40 -1.39", "Hf2 | -2.25 0.30 -0.28 | 0.16 -0.04 0.05 | 0.04 0.00 | 2.77 2.71", "O3 | 0.93 -1.45 1.53 | 0.00 0.00 0.01 | 0.03 0.00 | -1.38 -1.38", "O4 | 1.67 1.30 0.97 | 0.02 0.02 0.00 | 0.04 0.00 | -1.40 -1.39", "O5 | -1.72 -0.70 1.51 | -0.03 0.00 0.07 | 0.02 0.00 | -1.38 -1.38", "O6 | 1.44 1.24 -1.57 | 0.00 -0.02 -0.02 | 0.01 0.00 | -1.40 -1.40", "O7 | -1.17 1.60 -1.57 | 0.03 -0.01 -0.01 | 0.00 0.00 | -1.40 -1.41", "Hf3 | 0.43 -2.49 -0.29 | -0.05 0.09 -0.02 | 0.01 0.00 | 2.78 2.78", "Hf4 | 0.40 2.60 -0.29 | 0.00 -0.04 0.00 | 0.03 0.00 | 2.77 2.77", "O8 | -3.81 1.26 -1.56 | 0.01 0.01 -0.03 | 0.00 0.00 | -1.40 -1.39", "Hf5 | -2.56 -2.40 -2.82 | 0.08 0.09 0.10 | 0.01 0.00 | 2.78 2.79"]}, "curves_in_HSE06": {"columns": "x | Q in u½Å | the cell's energy in eV above its own minimum, of H_i(0) | of H_i(-1). Brackets mark a point that the curve leaves out, as one charge's electrons are changing their state there or before it, and a dash one that wasn't obtained.", "points": ["-0.72 | -3.32 | 0.607 | (4.305)", "-0.30 | -1.37 | 0.111 | (3.320)", "0.00 | 0.00 | 0.000 | 2.197", "0.25 | 1.15 | 0.099 | 1.286", "0.50 | 2.31 | 0.400 | 0.583", "0.75 | 3.46 | 0.889 | 0.148", "1.00 | 4.61 | 1.537 | 0.000", "1.25 | 5.75 | 2.293 | 0.147", "1.49 | 6.88 | (3.094) | 0.617", "1.73 | 7.98 | – | 1.430", "1.96 | 9.04 | – | 2.646"]}, "host_crystal": {"primitive_cell_Å": ["0.0000 5.0301 0.0000", "0.0000 0.0000 5.0588", "5.2461 0.0000 0.0000"], "supercell_matrix": [[-2, 1, -1], [1, -2, -1], [-1, -2, 1]], "nearest_image_Å": 12.4, "means_over_directions_in_r²SCAN": {"optical_permittivity": 4.71, "static_permittivity": 21.6, "mean_longitudinal_optical_phonon_meV": 81}, "masses_of_one_band_and_valley_in_HSE06": {"electron": {"density_of_states": 1.9, "harmonic_mean": 1.8}, "hole": {"density_of_states": 3.5, "harmonic_mean": 1.9}}}, "notes_on_the_results": {"notes_with_values_in_HSE06_unless_they_name_another_method": ["This H_i(0) lies 0.05 eV above the lowest that was found at that charge. The level between the two charges' lowest states is at 2.64 eV from the valence band's edge.", "H_i(0) is never the lowest charge (a negative U), by at least 1.43 eV: +1 and -1 are equal at 4.06 eV from the valence band's edge."]}, "run_times": ["HSE06 relaxation and search for lower electronic states in our DFT code, 3 runs (145 atoms): 36 to 41 s each on one H200.", "HSE06 in our DFT code: both charges' relaxations, the points of both curves, and the searches for lower electronic states (145 atoms): 226 s on one H200.", "HSE06 relaxation of the perfect supercell, and band edges in the primitive cell, in our DFT code (144 atoms): 20 s on one H200.", "HSE06 electron–phonon couplings with the band edges in our DFT code (145 atoms): 187 s on one H200.", "DD-r²SCAN in our DFT code: both charges' relaxations, the points of both curves, and the searches for lower electronic states (145 atoms): 242 s on one H200.", "DD-r²SCAN relaxation of the perfect supercell, and band edges in the primitive cell, in our DFT code (144 atoms): 23 s on one H200.", "HISS in our DFT code: both charges' relaxations, the points of both curves, and the searches for lower electronic states (145 atoms): 261 s on one H200.", "HISS relaxation of the perfect supercell, and band edges in the primitive cell, in our DFT code (144 atoms): 46 s on one H200.", "r²SCAN in our DFT code: both charges' relaxations, the points of both curves, and the searches for lower electronic states (145 atoms): 1,026 s on 32 vCPUs (AMD EPYC).", "r²SCAN relaxation of the perfect supercell, and band edges in the primitive cell, in our DFT code (144 atoms): 34 s on 32 vCPUs (AMD EPYC)."]}